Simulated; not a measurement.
{"material": "amorphous Ge₄₅Ga₁₇Se₂₆Te₁₂", "nominal_atomic_percent": {"Ga": 17.0, "Ge": 45.0, "Se": 26.0, "Te": 12.0}, "how_its_cells_were_made": "A learned potential (a NEP) cooled 6 melts of about 100 atoms (starting temperature 1200 K) at 0.7 K/ps, under 0.3 GPa, and another, PET-MAD, annealed them. VASP, in r²SCAN+rVV10 without spin, then relaxed each glass's atoms and volume at 0 K. The melts were cooled under a load, which was chosen to bring six trial glasses near their measured densities. So fast a quench leaves more disorder than a real glass has, and the composition may really crystallise or unmix.", "cells": 6, "density": {"method": "The volume that VASP's r²SCAN+rVV10 gave after the learned potential's quench.", "known_error": "It was about 4% under the measured density in 32 chalcogenide glasses and films.", "g_per_cm3": 5.12}, "thermal_conductivity": {"method": "Calculated by the harmonic theory of Allen and Feldman, in r²SCAN+rVV10 without spin, by our plane-wave PAW DFT code. That relaxed each cell's atoms again at its volume, to 0.003 eV/Å, and found its force constants by perturbation theory, at 420 eV and Γ. They were interpolated to 4×4×4 wavevectors, with the long-ranged forces of the Born charges. Those forces are left out in cells 1, 2, 4, 5 and 6, where the filled and empty levels at that k-point, which may be a defect's, lie within 0.5 eV, and the levels there are smeared by 0.05 eV. A mode's diffusivity sums its couplings to the others by the heat flux, and we gave that sum's delta function a Gaussian's standard deviation of 0.45 to 0.5 meV, which is four spacings of the lower half of the modes. The modes have Bose–Einstein statistics, and the structure is frozen at every temperature. Anharmonicity, the long free paths of sound waves, any electrons' heat and a film's interfaces are left out.", "known_error": "It usually reads low, and it failed its check on changes. For about 35 chalcogenide glasses and films at room temperature, it gave a median of about 0.75 of the measured value, and 0.6 to 1.15 for eight in ten. Most bulk selenides read about 0.7, as did Ge₂Sb₂Te₅, the best-measured film, while one laboratory's films and two Te-rich glasses mostly read high. It followed the changes among bulk Ge–Ga–Se glasses, but among like tellurides it did worse than assuming none. Other temperatures are unchecked, and many such glasses soften or crystallise below 600 K.", "numerical_tests": "In tests on about ten chalcogenide cells, another k-point moved the value at 300 K by up to 4%, and the recommended 500 eV by about 1% at most. Leaving out the Born charges' forces lowered it by 2 to 6%. VASP's force constants, with our own sum, gave 7% more in one cell. Twice the atoms moved GeSe₂'s by −1 ± 3%.", "at_300_k_w_per_m_k": 0.232, "its_standard_error_over_the_cells": 0.003, "by_cell_at_300_k_w_per_m_k": {"1": 0.244, "2": 0.232, "3": 0.222, "4": 0.234, "5": 0.226, "6": 0.232}, "thermal_diffusivity_at_300_k_mm2_per_s": 0.154, "by_temperature_w_per_m_k": {"100 K": 0.201, "150 K": 0.219, "200 K": 0.226, "250 K": 0.23, "300 K": 0.232, "400 K": 0.234, "500 K": 0.235, "600 K": 0.235}}, "minimum_thermal_conductivity": {"method": "Cahill and Pohl's formula, for comparison, with the speeds of sound from Voigt's averages of VASP's r²SCAN+rVV10 elastic constants. For those a learned potential proposed how the ions follow a strain.", "known_error": "It reads high. For about 35 chalcogenides, the value at 300 K was a median 1.3 times the measured one, and 1.1 to 2.1 for eight in ten. Such cells' Young's moduli average about 14% under the measured ones, so the speeds are probably a little low.", "longitudinal_and_transverse_speeds_km_per_s": [3.41, 1.93], "at_300_k_w_per_m_k": 0.44, "at_high_temperature_w_per_m_k": 0.46}, "thermodynamics": {"method": "Our harmonic sums over the same r²SCAN+rVV10 modes of our DFT code, at constant volume.", "known_error": "They weren't checked against measurements. They leave out anharmonicity, expansion, the glass transition and the configurational entropy.", "heat_capacity_j_per_g_k": {"100 K": 0.212, "150 K": 0.256, "200 K": 0.277, "250 K": 0.288, "300 K": 0.295, "400 K": 0.301, "500 K": 0.304, "600 K": 0.306}, "vibrational_entropy_at_300_k_j_per_k_and_mole_of_atoms": 38.7, "zero_point_energy_mev_per_atom": 27.5}, "vibrations": {"method": "Our sums over the same harmonic r²SCAN+rVV10 modes and Allen–Feldman diffusivities of our DFT code, with the cells pooled. A participation ratio is 1 where all atoms share a mode's energy equally.", "known_error": "They weren't checked against measurements. In four cells of various glasses, VASP's wavenumbers agreed within about 5 cm⁻¹ (root mean square). So small a cell describes the lowest band poorly, and overstates a localised mode's participation ratio.", "columns": ["per cent of the modes", "their mean diffusivity in mm²/s", "per cent of the conductivity at 300 K", "their mean participation ratio at Γ", "per cent of the infrared intensity at Γ, by the Born charges of cell 3"], "by_wavenumber_per_cm": {"0 to 20": [0.5, 1.401, 5.1, 0.16, 0.0], "20 to 40": [4.7, 0.413, 13.4, 0.31, 1.2], "40 to 60": [9.6, 0.299, 19.7, 0.45, 2.4], "60 to 80": [12.5, 0.247, 21.0, 0.53, 4.0], "80 to 100": [11.3, 0.187, 14.2, 0.52, 4.7], "100 to 120": [6.1, 0.131, 5.4, 0.38, 3.9], "120 to 140": [4.6, 0.121, 3.6, 0.34, 4.3], "140 to 160": [5.6, 0.098, 3.6, 0.32, 6.2], "160 to 180": [6.3, 0.085, 3.5, 0.31, 11.3], "180 to 200": [7.1, 0.07, 3.2, 0.29, 13.1], "200 to 220": [7.1, 0.059, 2.6, 0.28, 12.2], "220 to 240": [7.7, 0.043, 2.1, 0.24, 16.6], "240 to 260": [7.2, 0.033, 1.4, 0.2, 7.6], "260 to 280": [6.0, 0.024, 0.8, 0.15, 7.6], "280 to 300": [2.9, 0.01, 0.2, 0.07, 4.6], "300 to 320": [0.6, 0.002, 0.0, 0.04, 0.3]}}, "run_times": ["r²SCAN+rVV10 relaxation, perturbation theory and Allen–Feldman sums in our DFT code, 5 runs (97 to 103 atoms): 2,426 to 3,297 s each on 16 vCPUs (AMD EPYC, Intel Xeon).", "r²SCAN+rVV10 relaxation, perturbation theory with a field and Allen–Feldman sums in our DFT code (97 atoms): 2,791 s on 16 vCPUs (AMD EPYC)."]}